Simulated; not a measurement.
{"formula": "Tl2CuNp3O12", "space_group": "P-1", "property": "relaxed structure and formation energy", "method": {"name": "r²SCAN+U (U = 3 eV on Cu)", "program": "dft", "known_error": "On oxides, oxysalts and halides of mono- and divalent Cu in our tests, each left out of the fit of its elements' energies, it missed measured formation enthalpies by 0.02 eV per atom on average."}, "notes": ["DFT took every step of the relaxation. No distortion of lower symmetry was looked for, except any that an order of spins or orbitals brings, so the crystal may be unstable against one.", "The values with spin–orbit coupling rest on a further run, with no atom moved and the spins started along c. All the others leave it out. With Pa to Cm we haven't tested the coupling's effect on the formation energy against measurement, and it can differ much between functionals and between programs.", "The hull is built from a list of measured and predicted phases of these elements, in the same method. Most of those were relaxed by a learned potential and then loosely by DFT, which in a few left the potential's cell as it was.", "The energies of the metals with a U, and of O₂, F₂ and Cl₂, each have a shift that is fitted to measured formation enthalpies.", "A label such as Np1 counts that element's sites, in the structure's order.", "The formation energy is relative to hcp Tl, Cu's fitted energy, α-Np and O₂'s fitted energy.", "Our list of phases has no other structure of this formula, so none was compared.", "A partly filled 5f shell has several states in r²SCAN, and a calculation can end in one that is up to 0.1 eV per atom above the lowest, with another gap and another ranking of the magnetic orders.", "The moments on neptunium are the spins alone, without the orbital moment, which opposes the spin and is usually as large or larger. The real moments on neptunium, and their order, may be quite different, or they may vanish.", "Neptunium has no stable isotope, so this crystal is radioactive.", "With spin–orbit coupling a gap in r²SCAN+U is usually too narrow, so it needn't be nearer the real one than the gap without.", "r²SCAN+U can choose the wrong magnetic order, or give one to a crystal that really has none.", "Where Cu is beyond divalent, the gap and the moments can be false: r²SCAN with a U gave both to LaCuO₃, whose films are paramagnetic metals (Wang et al., arXiv:2504.07369, 2025).", "With a U, an order of the d orbitals can distort a crystal far more than it really does."], "caution": "Some of these results are doubtful; see the notes after them.", "structure": {"cell": {"a": 7.282, "b": 7.29, "c": 7.78, "alpha": 64.07, "beta": 64.03, "gamma": 65.29}, "sites": [["Tl", "2i", 0.4961, 0.6802, 0.7124], ["Cu", "1a", 0, 0, 0], ["Np", "1b", 0, 0, 0.5], ["Np", "1c", 0, 0.5, 0], ["Np", "1d", 0.5, 0, 0], ["O", "2i", 0.0665, 0.697, 0.045], ["O", "2i", 0.0773, 0.6571, 0.7169], ["O", "2i", 0.0844, 0.074, 0.6426], ["O", "2i", 0.2979, 0.9303, 0.3274], ["O", "2i", 0.299, 0.9577, 0.9323], ["O", "2i", 0.3429, 0.3133, 0.9569]], "relaxed_in": "r²SCAN+U (U = 3 eV on Cu)", "before_relaxation": {"source": "a calculated one from the Alexandria database", "space_group": "R-3m", "cell": {"a": 7.901, "c": 17.578}, "sites": [["Tl", "6c", 0, 0, 0.3829], ["Cu", "3a", 0, 0, 0], ["Np", "9d", 0.5, 0, 0.5], ["O", "18h", 0.1279, 0.8721, 0.9359], ["O", "18h", 0.1305, 0.8695, 0.1912]]}}, "values": {"formation_energy_eV_per_atom": -2.299, "energy_above_hull_meV_per_atom": 74, "band_gap_eV": 0.67, "gap_is_direct": true, "least_direct_gap_eV": 0.67, "density_g_per_cm3": 7.13, "volume_Å3_per_atom": 17.81, "magnetic_order": "ferromagnetic", "kind_of_order_is_decided_in_this_method": false, "net_moment_μB_per_formula_unit": 2.0, "formation_energy_with_spin_orbit_eV_per_atom": -2.326, "band_gap_with_spin_orbit_eV": 0.49, "dimensions_of_bonding": 3, "is_polar": false, "nearest_neighbours_Å": {"Np–O": 1.82, "Cu–O": 1.92, "Tl–O": 2.74}, "neighbours": {"Tl": "7 O at 2.74 to 3.35 Å [2 more O at 3.58 to 3.61 Å]", "Cu": "6 O (2 at 1.92, 2 at 1.95 and 2 at 2.42 Å) [CuO₆ octahedron, uneven bonds, angles 84 to 96°]", "Np1 and Np2": "6 O (4 at 1.82 to 1.97 and 2 at 2.24 to 2.32 Å) [NpO₆ octahedron, uneven bonds, angles 86 to 94°]", "Np3": "6 O (2 at 1.93, 2 at 2.03 and 2 at 2.26 Å) [NpO₆ octahedron, uneven bonds]", "O1 and O5": "1 Np at 1.89 to 1.93 Å, 1 Cu at 1.92 to 1.95 Å and 1 Tl at 2.74 to 3.06 Å", "O2": "2 Np at 1.93 and 2.32 Å (141° apart) and 1 Tl at 3.11 Å", "O3": "1 Np at 1.82 Å, 1 Cu at 2.42 Å and 1 Tl at 3.22 Å", "O4": "2 Np at 1.97 and 2.26 Å (141° apart)", "O6": "2 Np at 2.03 and 2.24 Å (134° apart) and 2 Tl at 2.86 and 3.28 Å"}, "shortest_distances_of_other_pairs_Å": {"Cu–Np": 3.64, "Tl–Cu": 3.73, "Tl–Np": 3.76, "Np–Np": 3.93}, "lowest_mixture_of_other_formulas": [{"formula": "CuNpO4", "space_group": "P2_1/c", "share_of_atoms": 0.333, "formation_energy_eV_per_atom": -2.336, "structure_is_from": "Alexandria"}, {"formula": "Tl2Np2O7", "space_group": "Imma", "share_of_atoms": 0.306, "formation_energy_eV_per_atom": -2.578, "structure_is_by_analogy": true}, {"formula": "NpO3", "space_group": "I4/mcm", "share_of_atoms": 0.222, "formation_energy_eV_per_atom": -3.082, "structure_is_by_analogy": true}, {"formula": "Tl2O3", "space_group": "Ia-3", "share_of_atoms": 0.139, "formation_energy_eV_per_atom": -0.872, "structure_is_from": "the Materials Project"}], "energy_above_that_mixture_meV_per_atom": 74}, "notes_on_the_results": {"notes": ["The crystal's relaxation began in space group R-3m with 18 atoms in the primitive cell, and didn't keep that symmetry.", "Through its 7 O, Tl shares faces with 1 Cu and 2 Np, edges with 1 Tl and 1 Np, and corners with 3 Np. Through its 6 O, Cu shares faces with 2 Tl, and corners with 6 Np. Through its 6 O, Np1 shares faces with 2 Tl, and corners with 2 Cu and 4 Np (Np–O–Np 141°). Through its 6 O, Np2 shares faces with 2 Tl, and corners with 2 Tl, 2 Cu and 4 Np (Np–O–Np 134 to 141°). Through its 6 O, Np3 shares edges with 2 Tl, and corners with 4 Tl, 2 Cu and 4 Np (Np–O–Np 134 to 141°).", "The magnetic order is undecided, since the lowest states are too close to rank with confidence.", "Occupations of the d shells' natural orbitals, out of 1 for each spin, with U = 3 eV on Cu: Cu, majority 0.99 × 3, 0.98 × 2 and minority 0.99 × 3, 0.98, 0.33.", "The electrons with a U may settle in several states, and this is the lowest that a search found in this cell. The orbitals with a U have less symmetry than the starting structure, and the atoms were free to follow.", "The band gap is direct, at the zone-boundary point k = (0.5, 0, 0). Both edges of the gap belong to the majority spin. r²SCAN puts the filled 5f levels of neptunium too high and the empty ones too low, so the real gap may be much wider than r²SCAN's, as it was by 1.5 to 2 eV in our tests of three dioxides. Here k is in the reciprocal axes of the conventional cell.", "Spin–orbit coupling changes the gap by at most a third, and on average narrows the direct gaps by under a third of the least one, so the bands are taken not to be inverted by it."]}, "run_times": {"relaxation_and_ground_state": ["The learned potential PET-OMat, first guess at the structure, which DFT may not use (18 atoms): 7 s on 4 vCPUs (AMD EPYC).", "r²SCAN+U single point, 16 runs (18 atoms, spin-polarised): from 81 s (3×3×3 k-mesh) to 5.5 min (36 k-points) on 4 vCPUs (Intel Xeon), summing to 37 min.", "r²SCAN+U single point, 67 runs: from 9 s (18 atoms, 3×3×3 k-mesh, spin-polarised, light settings) to 8.3 min (72 atoms, 15 k-points, spin-polarised, light settings) on 16 vCPUs, summing to 2.7 h.", "r²SCAN+U single point, 2 runs (72 atoms, 36 k-points, spin-polarised): 2.2 to 5.1 min each on 32 vCPUs.", "r²SCAN+U search for the lowest filling of the orbitals, 6 runs (18 atoms, spin-polarised, light settings): from 23 s (8 k-points) to 9.4 min (2×2×2 k-mesh) on 4 vCPUs (Intel Xeon), summing to 35 min.", "r²SCAN+U relaxation, 9 runs (18 atoms): from 90 s (5×5×5 k-mesh, 2 steps) to 9.0 min (4×4×4 k-mesh, spin-polarised, 22 steps) on 16 vCPUs, summing to 44 min.", "r²SCAN+U single point with band energies, 3 runs (18 atoms, spin-polarised): from 38 s (48 k-points, bands at 18 k-points) to 65 s (144 k-points, bands at 246 k-points) on 16 vCPUs (AMD EPYC), summing to 2.5 min.", "r²SCAN+U+SOC single point with band energies, 2 runs (18 atoms, 48 k-points): 4.2 min (bands at 18 k-points) and 15 min (with a search for the band edges over many further k-points) on 16 vCPUs.", "Together these used 70 vCPU-hours."]}}